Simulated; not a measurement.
{"formula": "Cs4HgCl6", "space_group": "P4/mnc", "property": "electric field gradients and quadrupole couplings", "method": {"name": "r²SCAN+rVV10", "program": "dft", "known_error": "These runs use's own PAW data, which differ from the ground state's."}, "notes": ["The gradients are for atoms at rest. Vzz is the tensor's principal value of largest size. A coupling is the size of eQVzz/h, for the isotope's tabulated quadrupole moment Q (Stone, IAEA, INDC(NDS)-0833, 2021). A site's number counts its element's sites in the structure's order.", "Spin–orbit coupling is left out, which can move the gradients at and beside Hg. In our tests it moved some heavy elements' by next to nothing, and Bi's in Bi₂Se₃ by over half.", "We haven't compared a gradient at Hg with measurement, so the known error doesn't cover it.", "The remaining notes are on the crystal's structure and ground state.", "The gap of a halide in r²SCAN+rVV10 is typically 25 to 35% too narrow, by our tests."], "caution": "The crystal's structure or ground state is in some doubt; see the notes after the results.", "structure": {"cell": {"a": 9.175, "c": 9.065}, "sites": [["Cs", "8g", 0.1502, 0.6502, 0.25], ["Hg", "2a", 0, 0, 0], ["Cl", "4e", 0, 0, 0.2638], ["Cl", "8h", 0.124, 0.3112, 0]], "relaxed_in": "r²SCAN+rVV10", "starting_structure": "a calculated one from the Alexandria database"}, "values": {"sites": {"Cs": {"Vzz_1e21_V_per_m2": -6.47, "asymmetry": 0.36, "isotope": "133Cs", "quadrupole_coupling_size_MHz": 0.536, "highest_NQR_line_MHz": 0.113}, "Hg": {"Vzz_1e21_V_per_m2": -42.2, "asymmetry": 0.0, "Vzz_axis": "along c (towards a neighbouring Cl)", "isotope": "201Hg", "quadrupole_coupling_size_MHz": 395, "highest_NQR_line_MHz": 197}, "Cl1": {"Vzz_1e21_V_per_m2": 19.8, "asymmetry": 0.0, "isotope": "35Cl", "quadrupole_coupling_size_MHz": 39.2, "highest_NQR_line_MHz": 19.6}, "Cl2": {"Vzz_1e21_V_per_m2": 4.1, "asymmetry": 0.09, "isotope": "35Cl", "quadrupole_coupling_size_MHz": 8.09, "highest_NQR_line_MHz": 4.05}}}, "ground_state": {"method": "r²SCAN+rVV10", "program": "dft", "energy_above_hull_meV_per_atom": 14, "magnetic_order": "none"}, "notes_on_the_results": {"notes": ["The remaining notes are on the crystal's structure and ground state.", "Another structure of this formula, one built by analogy with a form of Rb₄CdCl₆, in space group R-3c, lies 10 meV per atom below the crystal."]}, "run_times": {"this_property": ["r²SCAN+rVV10 single point with electric field gradients (22 atoms, 54 k-points): 40 s on 4 vCPUs (Intel Xeon)."]}}